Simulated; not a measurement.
{"formula": "C11H13BrO", "space_group": "P2_1", "property": "effective masses", "method": {"name": "r²SCAN+rVV10 without spin–orbit coupling or phonons, as the bare bands' conductivity masses, averaged over each edge's carriers at 300 K", "program": "The DFT code and BoltzTraP2 26.3.1"}, "notes": ["A carrier's mass is the harmonic mean over directions.", "The distance to the next band is the least at one k-point, among the states within 0.1 eV of the edge.", "Values are capped at 50 mₑ. A heavier mass is only rough, and the interpolation's noise can make it far too light.", "Coordinates of k are in the reciprocal axes of the conventional cell.", "The remaining notes are on the crystal's structure and ground state.", "In a crystal of molecules, the gap in r²SCAN+rVV10 was typically 35 to 45% narrower than by G₀W₀ in our tests."], "values": {"electron_mass_mₑ": 4.0, "electron_masses_by_direction_mₑ": {"along b": 1.6, "at 8° from c": 9.2, "at 8° from the normal to the bc plane": 27}, "electron_density_of_states_mass_mₑ": 4.3, "effective_density_of_conduction_states_at_300_K_per_cm3": 2.2e+20, "conduction_bottom_at": "zone-boundary point k = (0, 0, 0.5)", "distance_to_the_next_conduction_band_eV": 0.05, "hole_mass_mₑ": 4.3, "hole_masses_by_direction_mₑ": {"along b": 2.4, "along a": 3.6, "normal to the ab plane": "over 50"}, "hole_density_of_states_mass_mₑ": 7.6, "effective_density_of_valence_states_at_300_K_per_cm3": 5.2e+20, "valence_top_at": "near k = (0, 0.44, 0.39)", "distance_to_the_next_valence_band_eV": 0.0}, "structure": {"cell": {"a": 9.036, "b": 5.007, "c": 11.499, "beta": 106.26}, "sites": [["C", "2a", 0.0321, 0, 0.2568], ["C", "2a", 0.0385, 0.1307, 0.1515], ["C", "2a", 0.0865, 0.5823, 0.6802], ["C", "2a", 0.1338, 0.7897, 0.3004], ["C", "2a", 0.1407, 0.0511, 0.0876], ["C", "2a", 0.217, 0.3754, 0.7008], ["C", "2a", 0.2365, 0.8354, 0.1308], ["C", "2a", 0.2364, 0.7062, 0.2375], ["C", "2a", 0.3445, 0.4568, 0.6479], ["C", "2a", 0.3678, 0.3332, 0.5518], ["C", "2a", 0.4429, 0.6851, 0.7085], ["H", "2a", 0.0059, 0.45, 0.5131], ["H", "2a", 0.037, 0.7991, 0.8812], ["H", "2a", 0.1347, 0.7747, 0.7174], ["H", "2a", 0.1352, 0.6891, 0.3844], ["H", "2a", 0.1455, 0.1575, 0.0066], ["H", "2a", 0.1661, 0.1865, 0.6611], ["H", "2a", 0.2632, 0.3447, 0.7987], ["H", "2a", 0.2939, 0.1713, 0.5067], ["H", "2a", 0.3146, 0.5425, 0.2711], ["H", "2a", 0.3804, 0.8748, 0.6918], ["H", "2a", 0.4617, 0.3925, 0.5157], ["H", "2a", 0.4813, 0.6587, 0.8068], ["H", "2a", 0.4557, 0.2039, 0.3246], ["O", "2a", 0.0193, 0.6246, 0.5536], ["Br", "2a", 0.3717, 0.7098, 0.042]], "relaxed_in": "r²SCAN+rVV10", "starting_structure": "a measured one from the Crystallography Open Database"}, "ground_state": {"method": "r²SCAN+rVV10", "program": "dft", "energy_above_hull_meV_per_atom": 168, "magnetic_order": "none"}, "notes_on_the_results": {"notes": ["Holes, whose edge lies at a point near k = (0, 0.44, 0.39): 2.43 mₑ along b, 3.64 along a and 63 normal to the ab plane, with a harmonic mean of 4.27. Their density-of-states mass, with all bands and valleys, is 7.58 mₑ. At the edge's own wavevector, the next band lies 0.03 eV lower. Among the states within 0.1 eV of the edge, that vertical distance falls to zero.", "The remaining notes are on the crystal's structure and ground state.", "Its volume ends 6% smaller than in the measured structure from which it began. The calculation leaves out thermal and zero-point expansion."], "on_the_method": {"known_error": "We have no test on crystals of molecules or on bands as narrow as its electrons' and holes', whose masses depend strongly on the functional, and whose real carriers often hop as small polarons."}}, "run_times": {"this_property": ["r²SCAN+rVV10 single point with band energies, 6 runs (52 atoms, 18 k-points): from 8 s (bands at 1 k-point) to 1.9 min (bands at 320 k-points) on 16 vCPUs, summing to 5.6 min.", "BoltzTraP2, band interpolation and Boltzmann transport (52 atoms, 8 bands, 362 irreducible k-points): 3 s on 4 vCPUs (AMD EPYC).", "Together these used 89 vCPU-minutes."]}}